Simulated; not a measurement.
{"formula": "Li3Mg2UO6", "space_group": "C2/m", "property": "band gap", "method": {"name": "HSE06, without phonons or spin–orbit coupling", "program": "dft", "known_error": "We have no test on such magnets, and in our tests on four magnetic dioxides of actinides HSE06 missed the measured gap by 0.3 eV on average."}, "notes": ["The least direct gap is taken within one spin.", "Spin–orbit coupling, which is left out, splits a partly filled f shell, and may change this gap markedly.", "Coordinates of k are in the reciprocal axes of the conventional cell.", "The remaining notes are on the crystal's structure and ground state.", "The ground state's moments on uranium are the spins alone, without the orbital moments that spin–orbit coupling brings. The real moments on uranium, and their order, may be quite different, or they may vanish.", "r²SCAN+U can choose the wrong magnetic order, or give one to a crystal that really has none."], "caution": "The crystal's structure or ground state is in some doubt; see the notes after the results.", "values": {"band_gap_eV": 4.0, "gap_type": "indirect", "valence_top_at": "zone-boundary point k = (0, 1, 0)", "conduction_bottom_at": "Γ", "least_direct_gap_eV": 4.06, "least_direct_gap_at": "Γ", "band_gap_with_spin_orbit_eV": null, "sizes_of_the_largest_moments_within_atomic_spheres_μB": {"U": 0.87}}, "structure": {"cell": {"a": 5.328, "b": 9.445, "c": 5.166, "beta": 107.52}, "sites": [["Li", "2a", 0, 0, 0], ["Li", "4g", 0, 0.3031, 0], ["Mg", "4h", 0, 0.1673, 0.5], ["U", "2d", 0, 0.5, 0.5], ["O", "4i", 0.2288, 0, 0.726], ["O", "8j", 0.2396, 0.3305, 0.7345]], "relaxed_in": "r²SCAN+U (U = 1 eV on uranium)", "starting_structure": "a calculated one from the Alexandria database"}, "ground_state": {"method": "r²SCAN+U", "program": "dft", "energy_above_hull_meV_per_atom": 49, "band_gap_eV": 2.82, "band_gap_with_spin_orbit_eV": 2.56, "magnetic_order": "ferromagnetic", "kind_of_order_is_decided_in_this_method": false}, "notes_on_the_results": {"notes": ["Both edges belong to the majority spin.", "HSE06 with spin–orbit coupling isn't set up here for magnets. The change that the coupling makes in r²SCAN+U would leave a gap of 3.74 eV, but what it does to this partly filled shell there needn't hold in HSE06.", "The remaining notes are on the crystal's structure and ground state.", "The magnetic order is undecided, since the lowest states are too close to rank with confidence."]}, "run_times": {"this_property": ["HSE06 single point with band energies, 2 runs (12 atoms, 4×4×4 k-mesh, bands at 3 k-points, spin-polarised): 53 to 81 s each on 16 vCPUs (Intel Xeon).", "PBEsol+U single point, 2 runs (12 atoms, 3×3×3 k-mesh, spin-polarised): 7 s each on 4 vCPUs (Intel Xeon).", "PBEsol+U search for the lowest filling of the orbitals (12 atoms, 3×3×3 k-mesh, spin-polarised, light settings): 50 s on 4 vCPUs (Intel Xeon).", "Together these used 40 vCPU-minutes."]}}